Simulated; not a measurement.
{"formula": "VPd4Zn", "space_group": "P4/mmm", "property": "magnetic moments under pressure", "method": {"name": "r²SCAN, from cells of slightly less and more volume with the shape and atoms relaxed, at 0 K", "program": "dft", "known_error": "In our tests of r²SCAN on three strongly magnetic metals, the net moment's fall with pressure was within 12% of the measured one in two of them, but three times too small in YFe₂, and in 29 crystals whose d ln m/d ln V was 1 or more, another meta-GGA found no magnetic order in half, and typically differed by a factor of two in the rest."}, "notes": ["The remaining notes are on the crystal's structure and ground state.", "r²SCAN can give a metal moments that are too large, or that the real one lacks, and can choose the wrong order."], "caution": "The crystal's structure or ground state is in some doubt; see the notes after the results.", "structure": {"cell": {"a": 2.81, "c": 10.966}, "sites": [["V", "1a", 0, 0, 0], ["Pd", "2g", 0, 0, 0.3476], ["Pd", "2h", 0.5, 0.5, 0.1632], ["Zn", "1d", 0.5, 0.5, 0.5]], "relaxed_in": "r²SCAN", "starting_structure": "a calculated one from the Alexandria database"}, "values": {"log_moment_slope_with_log_volume": 1.83, "hydrostatic_bulk_modulus_GPa": 165}, "ground_state": {"method": "r²SCAN", "program": "dft", "energy_above_hull_meV_per_atom": 37, "magnetic_order": "antiferromagnetic"}, "notes_on_the_results": {"notes": ["With 2% less and more volume (steps of 0.02 in ln V), and the shape and atoms relaxed, in the same magnetic order, the pressure changes by +3.48 and −3.14 GPa, which is a bulk modulus of 165 GPa. Each 1% of volume changes a by 0.40% and c by 0.19%.", "The integral of the spin density's size, which is 0.36 μB per atom, changes by −3.83% when squeezed and by +3.49% when stretched, so d ln m/d ln V is 1.83.", "The remaining notes are on the crystal's structure and ground state.", "In its magnetic order, a distortion strains the crystal by up to 0.5%, which is averaged out in the structure that is given."]}, "run_times": {"this_property": ["r²SCAN relaxation in a fixed cell, 8 runs (12 atoms, 546 k-points, spin-polarised): from 28 s (2 steps) to 45 s (3 steps) on 16 vCPUs (AMD EPYC), summing to 4.6 min."]}}